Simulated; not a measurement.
{"formula": "ZnSnGe2O6", "space_group": "C2/c", "property": "lattice thermal conductivity", "of": {"temperature_K": 300}, "method": {"name": "the phonons' Boltzmann equation with three-phonon, four-phonon and isotope scattering, and wave-like tunnelling between branches, on forces from r²SCAN", "program": "The DFT code, phono3py 4.13 and FourPhonon 1.3, with our own scripts for the force constants", "known_error": "In our test of r²SCAN near 300 K on 7 crystals with such strongly damped phonons, it was typically a factor of 1.4 from the measured value, and mostly too low."}, "notes": ["The crystal is taken as perfectly ordered, and any mixing of its elements on one kind of site, as in a solid solution, would usually lower the conductivity, and greatly if their masses differ widely.", "The conductivity is a mean over directions, for the perfect lattice as it is at 0 K, whether or not that survives to this temperature.", "The force constants were fitted to the forces in 70 randomly displaced supercells, with Born charges found by perturbation theory with r²SCAN.", "The strongest bonds set the cubic forces' share, which says little of a loosely held atom.", "The carriers' medians are weighted by the heat that each mode carries, and that of the free path needn't be the product of the other two. These medians follow whichever modes still carry the heat, so more scattering can raise them.", "The carriers' speed along a direction is only its part that way, and the figures that name no direction are of the mean.", "Branches are counted from the lowest at each wavevector.", "The phonons' mesh has 350 wavevectors, and a listed mode's share of the heat is that of all its equivalent wavevectors together. The modes nearest Γ also stand for the longer waves that the mesh misses, so their shares, and those of the lowest frequencies, depend on the mesh. The four-phonon rates are sampled at random, so the lifetime and share of a mode that is scattered mostly that way can be far off.", "Tunnelling between branches is in the conductivity, and is left out of the shares of the heat and of the medians.", "An element's sites are numbered in the order in which the structure lists them.", "Wavevectors q are in the reciprocal axes of the conventional cell.", "The values leave out spin–orbit coupling.", "The remaining notes are on the crystal's structure and ground state.", "The gap in r²SCAN is typically 20 to 30% too narrow, by our tests."], "caution": "Some of these results are doubtful; see the notes after them.", "structure": {"cell": {"a": 10.975, "b": 10.088, "c": 5.618, "beta": 109.67}, "sites": [["Zn", "4e", 0, 0.2184, 0.25], ["Sn", "4e", 0, 0.6465, 0.25], ["Ge", "8f", 0.2248, 0.0963, 0.7035], ["O", "8f", 0.0856, 0.1956, 0.61], ["O", "8f", 0.1366, 0.3129, 0.1521], ["O", "8f", 0.211, 0.0338, 0.4006]], "relaxed_in": "r²SCAN", "starting_structure": "a calculated one from the Alexandria database"}, "values": {"conductivity_W_per_m_K": 1.2, "conductivity_by_axis_W_per_m_K": {"a": 1.2, "b": 0.73, "c": 1.7}, "principal_conductivities_W_per_m_K": [0.73, 1.2, 1.8], "isotopically_pure_conductivity_W_per_m_K": 1.2, "conductivity_in_100_nm_grains_W_per_m_K": 1.2, "conductivity_by_axis_within_one_100_nm_grain_W_per_m_K": {"a": 1.1, "b": 0.7, "c": 1.7}, "frequency_below_which_heat_is_carried_in_100_nm_grains_cm-1": {"50%": 81, "90%": 352}, "percent_of_heat_by_the_lowest_three_branches_in_100_nm_grains": 33, "lattice_thermal_diffusivity_mm2_per_s": 0.58, "isochoric_heat_capacity_MJ_per_m3_K": 2.16, "heat_carriers": {"median_free_path_nm": 1.7, "median_speed_km_per_s": 1.8, "median_lifetime_ps": 1.0, "percent_of_heat_capacity_that_carries_half_the_heat": 5.3}, "heat_carriers_along_the_best_direction": {"median_speed_km_per_s": 1.5, "median_lifetime_ps": 0.89, "percent_of_heat_capacity_that_carries_half_the_heat": 3.8}, "heat_carriers_along_the_worst_direction": {"median_speed_km_per_s": 1.2, "median_lifetime_ps": 1.5, "percent_of_heat_capacity_that_carries_half_the_heat": 0.92}, "frequency_below_which_heat_is_carried_cm-1": {"50%": 73, "90%": 348}, "percent_of_heat_by_frequency_cm-1": {"0 to 100": 60, "100 to 200": 20, "200 to 300": 9, "300 to 400": 4, "400 to 500": 1, "500 to 600": 2, "over 600": 4}, "percent_of_heat_by_branch": {"1": 15, "2": 15, "3": 6, "4": 8, "5": 6, "6": 2, "7 to 60": 48}, "modes_that_carry_the_most_heat": [{"branch": 5, "at": "q = (0, 0, 1/7)", "equivalent_wavevectors": 2, "frequency_cm-1": 52, "speed_km_per_s": 5.6, "lifetime_ps": 3.2, "percent_of_heat": 2.5}, {"branch": 2, "at": "q = (0, 1/5, 0)", "equivalent_wavevectors": 2, "frequency_cm-1": 14, "speed_km_per_s": 1.9, "lifetime_ps": 25, "percent_of_heat": 1.8}, {"branch": 2, "at": "q = (1/5, 1/5, 0)", "equivalent_wavevectors": 4, "frequency_cm-1": 24, "speed_km_per_s": 2.6, "lifetime_ps": 7.8, "percent_of_heat": 1.7}, {"branch": 2, "at": "q = (1/5, 0, 0)", "equivalent_wavevectors": 2, "frequency_cm-1": 18, "speed_km_per_s": 2.7, "lifetime_ps": 12, "percent_of_heat": 1.6}, {"branch": 2, "at": "q = (0, 1/5, 1/7)", "equivalent_wavevectors": 4, "frequency_cm-1": 28, "speed_km_per_s": 2.4, "lifetime_ps": 7.0, "percent_of_heat": 1.5}, {"branch": 1, "at": "q = (1/5, 0, 0)", "equivalent_wavevectors": 2, "frequency_cm-1": 14, "speed_km_per_s": 2.2, "lifetime_ps": 16, "percent_of_heat": 1.4}, {"branch": 2, "at": "q = (1/5, 1/5, −1/7)", "equivalent_wavevectors": 4, "frequency_cm-1": 29, "speed_km_per_s": 2.3, "lifetime_ps": 6.2, "percent_of_heat": 1.2}, {"branch": 1, "at": "q = (1/5, 1/5, 0)", "equivalent_wavevectors": 4, "frequency_cm-1": 16, "speed_km_per_s": 1.8, "lifetime_ps": 12, "percent_of_heat": 1.2}], "heat_capacity_weighted_anharmonic_linewidth_percent_of_frequency": 6.9, "cubic_forces_at_classical_thermal_displacements_percent_of_harmonic": 16, "four_phonon_percent_of_heat_carrying_phonons_scattering": 37, "tunnelling_percent_of_conductivity": 43}, "ground_state": {"method": "r²SCAN", "program": "dft", "energy_above_hull_meV_per_atom": 106, "magnetic_order": "none"}, "notes_on_the_results": {"notes": ["The direction of the lowest principal value lies along b.", "The conductivity would be 50% higher without four-phonon scattering, and 1% lower in the relaxation-time approximation.", "Our own correction for the longest sound waves, which phono3py's mesh samples poorly, gives 5% of the conductivity.", "The grains' walls are taken to scatter every phonon. The conductivity in grains includes 0.53 W/(m K) of tunnelling, which was calculated again with the walls' scattering added to the modes' widths. The values by axis within one grain include tunnelling.", "Tunnelling isn't calculated again for the mean values without four-phonon scattering and with one isotope of each element, but is held at 0.53 W/(m K).", "By the fitted force constants, the lowest optical mode at Γ is 24 cm⁻¹, with 47% of its kinetic energy on O (29% on O3 and 11% on O1), 26% on Sn and 19% on Ge; and the lowest mode of the waves that double the cell, at q = (1/2, 1/2, 0), is 27 cm⁻¹, with 33% of its kinetic energy on Ge, 30% on Sn and 29% on O (18% on O3). Under 40 cm⁻¹ the fit can be off by tens of cm⁻¹, and can hide a weak instability. A mode can be low because its atoms are heavy, so these shares needn't show which atom is held most loosely.", "At 300 K its phonons are strongly damped. Heat then also shifts their frequencies, which is left out, and can change the value by a third or more.", "A separate calculation of its harmonic spectrum, by frozen waves, found no imaginary mode at its own wavevectors.", "The remaining notes are on the crystal's structure and ground state.", "Learned potentials relaxed some other structures of this formula and put them higher, and DFT didn't calculate them, so one may still be lower."]}, "run_times": {"this_property": ["Drawing of randomly displaced supercells: 2 s on 4 vCPUs (AMD EPYC).", "r²SCAN single point, 70 runs: from 6 s (100 atoms, 2 k-points) to 72 s (100 atoms, 2×2×2 k-mesh) on 16 vCPUs, summing to 15 min.", "r²SCAN single point, 4 runs (60 atoms, 4 k-points): 20 to 31 s each on 4 vCPUs (Intel Xeon), summing to 1.8 min.", "r²SCAN DFPT permittivity and Born charges with their ground state (20 atoms, 60 k-points, further k-points of its own for the field's response): 79 s on 16 vCPUs (Intel Xeon).", "phono3py and FourPhonon, phonon Boltzmann transport with three-phonon scattering and randomly sampled four-phonon processes, after a fit of force constants to given forces (20 atoms, 350 three-phonon q-points): 6.2 min on 16 vCPUs (AMD EPYC).", "Together these used 6.0 vCPU-hours."]}}